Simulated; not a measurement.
{"formula": "Ca2NiPtZn", "space_group": "Imm2", "property": "orbital make-up of the electronic states", "method": {"name": "r²SCAN, with Löwdin's projections of the states", "program": "our DFT code", "known_error": "In our tests on 61 crystals, our DFT code and VASP agreed within 0.05 eV on a centre and 1 point on a share nine times in ten, but another choice of orbitals often changes a share by 10 to 60% of itself, and typically moves a centre by 0.1 eV, or by 0.3 for an early metal's d and 0.7 for a metal's p."}, "notes": ["Our DFT code projects the states on free atoms' orbitals, made orthogonal by Löwdin's method, and our own script averages over energy, so counts and shares are approximate.", "A shell's centre is the mean energy of the middle 80% of its filled states, over all its element's atoms, and its marks are the means around their 10% and 90% points. Its count includes its share of the bonds, so a formally empty shell has one too.", "In our tests against measurement (in arXiv:1505.05245 and arXiv:2007.11150), r²SCAN put the d states of Zn and Cd 1.6 to 3.2 eV too high.", "Energies are from the Fermi level, and states are counted down to −12 eV, or −17 for Zn 3d. A shell may have gaps between its marks, so its centre is a mean and needn't be a level. Weight in a distant band can pull a mark far out, and the centre too.", "Densities of states are of both spins, and are converged to about 5%, except beside narrow peaks and in dips. Those at the Fermi level are averaged over about 0.1 eV, so beside a steep edge they take in its tail.", "The empty d shell of Ca is projected on for the shares, and not for the counts.", "The d shell of Ca is wide enough to take in part of the neighbours' states, so its weight at the Fermi level can be too high.", "These states are calculated without spin–orbit coupling, which would split Pt 5d."], "caution": "Some of these results are doubtful; see the notes after them.", "structure": {"cell": {"a": 4.185, "b": 8.746, "c": 5.434}, "sites": [["Ca", "4d", 0, 0.3019, 0], ["Ni", "2a", 0, 0, 0.2512], ["Pt", "2a", 0, 0, 0.7301], ["Zn", "2b", 0, 0.5, 0.5116]], "relaxed_in": "r²SCAN", "starting_structure": "a calculated one from the Open Quantum Materials Database"}, "values": {"filled_shells": {"Ni 3d": {"electrons_per_atom": 9.1, "centre_eV": -1.41, "lower_mark_eV": -2.5, "upper_mark_eV": -0.8}, "Pt 5d": {"electrons_per_atom": 9.4, "centre_eV": -3.29, "lower_mark_eV": -4.1, "upper_mark_eV": -2.1}, "Zn 3d": {"electrons_per_atom": 10.0, "centre_eV": -7.3, "lower_mark_eV": -7.4, "upper_mark_eV": -7.1}}, "states_at_the_fermi_level_per_eV_per_atom": 0.45, "mean_states_per_eV_per_atom_in_ranges_from_the_fermi_level": {"−1.5 to 0 eV": 1.07, "−0.3 to 0 eV": 0.45, "0 to 0.3 eV": 0.44, "0 to 1.5 eV": 0.54}, "shares_at_the_fermi_level_percent": {"Ca 3d": 28, "Ni 3d": 19, "Pt 5d": 7, "the rest": 45}, "states_at_the_fermi_level_per_eV_per_atom_of_its_element": {"Ca 3d": 0.32, "Ni 3d": 0.44, "Pt 5d": 0.16, "Zn 3d": 0.011}}, "ground_state": {"method": "r²SCAN", "program": "our DFT code", "energy_above_hull_meV_per_atom": 6, "magnetic_order": "none"}, "notes_on_the_results": {"notes": ["Within 1.5 eV of the Fermi level the density of states, per eV and atom and averaged over about 0.1 eV, is highest (2.86) at −1.40 eV. It stays above half of that from −1.73 to −1.18 eV, which reaches beyond those 1.5 eV. Within 1.5 eV of the Fermi level it is lowest (0.42) at −0.35 eV.", "The rest of the states lies in shells that aren't named, such as most elements' outer s, or in no orbital, as between the atoms. At the Fermi level it is so large that the named shells are a poor description. Most metals' empty p shells aren't projected on, so their neighbours' counts and shares take in part of that weight."]}, "run_times": {"this_property": ["Our DFT code, r²SCAN single point with density of states, 2 runs (5 atoms, 10×10×10 k-mesh, 17×17×17 k-mesh for the density of states): 34 to 42 s each on 16 vCPUs (AMD EPYC).", "Of these, the runs added for the analysis of the shells (methods run: r²SCAN) used 9.1 vCPU-minutes.", "Of these, the runs added for the analysis of the Fermi level (methods run: r²SCAN) used 11 vCPU-minutes.", "A calculation may also rest on runs that weren't added for it."]}}